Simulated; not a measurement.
{"what": "The passage of one Nb atom through monolayer h-BN with no defect.", "series": ["Metals through monolayer h-BN with no defect (the metal changes)", "Nb through openings in monolayer h-BN (the opening changes)", "Nb through sheets with no defect (the sheet changes)"], "method": "Plane-wave PAW DFT in our DFT code, with a smooth cutoff about 510 eV, Gaussian smearing of 0.01 eV, a dipole correction and a search for lower electronic states at each minimum and top. Structures, and every value that names no other method, are from r²SCAN+rVV10 on Γ alone, at its own lattice constant. The values of HSE06+rVV10, rev-vdW-DF2, RPBE are single points at those structures, and not their own minima or saddles. HSE06's rVV10 has our DFT code's own fitted damping. RPBE has no dispersion. The periodic cell is neutral, with one guest, and the sheet free-standing, with no substrate, metal film or field. Energies are static, with no zero-point or thermal terms, and with collinear spin and no spin–orbit coupling.", "search": "The learned potential PET-MAD-S 1.6 proposed the structures: it dropped the atom on up to ten spots of each face (or of one, where they're alike) and put it at 16 random places in the sheet, all within 2.3 Å of the cell's middle, and relaxed 5 ways through, of which 3 had their minima relaxed in DFT. The minima and tops given here were then relaxed in r²SCAN+rVV10, with every atom free and the cell fixed, the tops by a climbing elastic band. The atom was also dropped on any of the usual sites that those lacked in r²SCAN+rVV10 itself. The path is the lowest over all those hops, which may be joined through copies by symmetry. Hops that looked far lower than the highest weren't climbed. No path was tried on which the atom stays behind in place of one of the sheet's, so a lower route may exist.", "lab_check": "The barriers are unchecked, as we found no measured one for a metal's passage through a known opening. Against related measurements, mostly on supported sheets or bulk crystals, r²SCAN+rVV10 missed two of our marks. Taking a top under the free atom's energy plus 0.3 eV as passable, it gave 4 of 5 reported outcomes (3 of them inferred with DFT's help), but not the only one that was blocked, Au at bilayer silica. For K on graphene it gave a binding 46% (0.46 eV) stronger, and a height just over 7% lower, than those on graphite, against marks of 25% and 7%. It met our marks on 6 bond lengths in graphene's holes (1.2% off on average; 4 are EXAFS fits of N-doped carbon powders) and on adatoms' sites and magnetism (5 of 6 right, but not Co's site).", "known_errors": "The search can miss a lower path or minimum. A second one, with other random starts and twice the effort, moved 5 of 58 random cases' barriers by over 0.1 eV: one down by 0.4 eV (53%), and four up by 8 to 14%. Another learned potential led DFT to a barrier over 0.1 eV lower in 2 of 27 (by 4 to 5%), and to such a deeper minimum in 1 of 28 (by 7% of its binding). Cells about twice as large moved 10 barriers by 0.05 eV on average (1.5% of their mean, but 45% of the smallest), and their binding energies by up to 7%, though the cases that depend most on the k-mesh weren't among them. In 4 cases VASP, on the same structures, differed by up to 0.02 eV in the barrier (at most 8%) and up to 0.13 eV in the binding energy (29% of that one).", "definitions": "A minimum counts if the guest has pulled none of the sheet's atoms from its place, or else only where no other was found. A landing is the lowest such one that an atom dropped from that side relaxed into, which can lie within the sheet, or at which the proposed paths stopped at over 0.5 Å from the middle on that side, if the way from there has the same top. A barrier is the path's top over that landing, so it leaves out the energy to get away again afterwards. The binding energy is the free atom's and the empty sheet's, less that of the deepest minimum that counts, which needn't lie on the path. A height is over the sheet's middle plane, as that lies about the atom. The solid metal is bcc Nb.", "empty_sheet": {"cell": "B36N36", "unstrained_lattice_constant_A": 2.499, "faces_are_alike": true, "widest_straight_channel_radius_to_the_nuclei_A": 1.44, "buckling_A": 0.01, "cell_moment_muB": {"r²SCAN+rVV10": 0.0, "HSE06+rVV10": 0.0, "rev-vdW-DF2": 0.0, "RPBE": 0.0}, "highest_filled_and_lowest_empty_level_from_the_upper_vacuum_eV": {"r²SCAN+rVV10": [-6.04, -0.84], "HSE06+rVV10": [-6.58, -1.03]}}, "free_atom_moment_muB": {"r²SCAN+rVV10": 5.0, "HSE06+rVV10": 5.0, "rev-vdW-DF2": 5.0, "RPBE": 5.0}, "outcome": "In r²SCAN+rVV10 the cell's moment is 5 μB at the upper landing and 1 at the top, so the barrier assumes that the spin changes freely on the way.", "energies": {"barrier_from_above_eV": {"r²SCAN+rVV10": 4.97, "HSE06+rVV10": 5.2, "rev-vdW-DF2": 4.22, "RPBE": 4.28}, "binding_energy_eV": {"r²SCAN+rVV10": 0.93, "HSE06+rVV10": 0.92, "rev-vdW-DF2": 1.03, "RPBE": 0.47}, "top_over_the_free_atom_eV": {"r²SCAN+rVV10": 4.04, "HSE06+rVV10": 4.28, "rev-vdW-DF2": 3.19, "RPBE": 3.81}, "deepest_minimum_over_the_solid_metal_eV": {"r²SCAN+rVV10": 5.83}, "top_over_the_solid_metal_eV": {"r²SCAN+rVV10": 10.8}}, "agreement": {"barrier_from_above": "The 4 functionals span 0.98 eV (20% of r²SCAN+rVV10's value), and agree on the sign.", "binding_energy": "The 4 functionals span 0.56 eV (60% of r²SCAN+rVV10's value), and agree on the sign.", "top_over_the_free_atom": "The 4 functionals span 1.09 eV (27% of r²SCAN+rVV10's value), and agree on the sign."}, "rates": {"about": "log₁₀ of the passages a second of an atom at the upper landing, by Arrhenius's law with an assumed, and not calculated, attempt frequency of 10¹³ per second. It leaves out getting away on the far side, and the atom's leaving by easier ways.", "at_100_C": {"r²SCAN+rVV10": -54.1, "HSE06+rVV10": -57.2, "rev-vdW-DF2": -44.0, "RPBE": -44.8, "spread_in_decades": 13.2}, "at_400_C": {"r²SCAN+rVV10": -24.2, "HSE06+rVV10": -25.9, "rev-vdW-DF2": -18.6, "RPBE": -19.0, "spread_in_decades": 7.3}}, "landing_from_above": {"height_A": 2.37, "nearest_neighbours_A": {"N": [2.34]}, "guest_hirshfeld_moment_muB": 4.32, "guest_bader_charge_e": 0.21, "largest_move_of_a_sheet_atom_A": 0.11, "cell_moment_muB": {"r²SCAN+rVV10": 5.0, "HSE06+rVV10": 5.0, "rev-vdW-DF2": 5.0, "RPBE": 5.0}, "highest_filled_and_lowest_empty_level_from_the_upper_vacuum_eV": {"r²SCAN+rVV10": [-3.51, -2.13], "HSE06+rVV10": [-4.02, -1.77]}}, "top_of_the_path": {"height_A": -0.73, "nearest_neighbours_A": {"N": [1.97, 2.01, 2.15], "B": [2.22, 2.53, 2.58]}, "guest_hirshfeld_moment_muB": 1.0, "guest_bader_charge_e": 1.6, "sheet_bonds_opened": ["B–N from 1.44 to 3.99 Å", "B–N from 1.44 to 3.57 Å"], "largest_move_of_a_sheet_atom_A": 3.11, "cell_moment_muB": {"r²SCAN+rVV10": 1.0, "HSE06+rVV10": 1.0, "rev-vdW-DF2": 1.0, "RPBE": 1.0}, "highest_filled_and_lowest_empty_level_from_the_upper_vacuum_eV": {"r²SCAN+rVV10": [-3.8, -2.6], "HSE06+rVV10": [-4.34, -2.32]}, "energy_of_bending_the_sheet_alone_eV": 13.32}, "path": {"about": "From above to below, in r²SCAN+rVV10. Energies count from the landing from above, and the images' include the smearing's entropy.", "steps": [{"minimum_eV": 0.0, "height_A": 2.37, "nearest_neighbours_A": {"N": [2.34]}}, {"hop": "climbed", "top_eV": 4.85, "images_height_A": [2.37, 2.36, 2.34, 2.33, 1.81, 1.35, 0.74, -0.06, -0.34], "images_eV": [0.0, 0.06, 0.35, 0.13, 3.57, 4.85, 3.88, 3.57, 3.48], "images_cell_moment_muB": [5.0, 5.0, 5.0, 5.0, 3.0, 1.0, 1.0, 1.0, 1.0], "its_dips_relaxed": [{"minimum_eV": 0.0, "height_A": 2.37, "nearest_neighbours_A": {"N": [2.34]}}]}, {"minimum_eV": 3.48, "height_A": -0.34, "nearest_neighbours_A": {"N": [1.97, 1.99, 2.23], "B": [2.2, 2.35, 2.56]}}, {"hop": "climbed", "top_eV": 4.97, "images_height_A": [-0.34, -0.32, -0.5, -0.73, -1.13, -1.3, -1.31], "images_eV": [3.48, 3.49, 3.7, 4.97, 3.55, 3.33, 3.29], "images_cell_moment_muB": [1.0, 1.0, 1.0, 1.0, 1.0, 1.0, 1.0]}, {"minimum_eV": 3.29, "height_A": -1.31, "nearest_neighbours_A": {"N": [1.97, 1.97, 2.17], "B": [2.08]}}, {"hop": "not climbed, as it looked far lower than the highest"}, {"minimum_eV": 3.05, "height_A": -1.55, "nearest_neighbours_A": {"B": [1.97, 2.62, 2.62], "N": [2.0, 2.0]}}, {"hop": "not climbed, as it looked far lower than the highest"}, {"minimum_eV": 0.0, "height_A": -2.37, "nearest_neighbours_A": {"N": [2.34]}}], "higher_paths_tops_eV": [5.18, 5.22]}, "structures": {"about": "Cartesian positions in Å, from r²SCAN+rVV10, of the guest and of 24 of the sheet's atoms about its way.", "cell": [[14.996, 0.0, 0.0], [-7.498, 12.987, 0.0], [0.0, 0.0, 14.0]], "empty": ["B 0.00 1.44 0.00", "N 1.25 0.72 0.00", "B -1.25 3.61 0.00", "N 0.00 2.89 0.00", "B 2.50 -2.89 0.00", "B 1.25 -0.72 0.00", "N 2.50 -1.44 0.00", "B 2.50 1.44 0.00", "N 3.75 0.72 0.00", "B 1.25 3.61 0.00", "N 2.50 2.89 0.00", "N 1.25 5.05 0.00", "B 3.75 -0.72 0.00", "N -3.75 0.72 0.00", "B -2.50 -2.89 0.00", "B -3.75 -0.72 0.00", "N -2.50 -1.44 0.00", "B -2.50 1.44 0.00", "N -1.25 0.72 0.00", "N -2.50 2.89 0.00", "B 0.00 -2.89 0.00", "N 1.25 -3.61 0.00", "B -1.25 -0.72 0.00", "N 0.00 -1.44 0.00"], "landing_from_above": ["Nb 1.26 0.74 2.45", "B -0.02 1.45 0.09", "N 1.25 0.72 0.11", "B -1.25 3.61 0.01", "N 0.00 2.89 0.02", "B 2.50 -2.89 0.01", "B 1.25 -0.74 0.09", "N 2.50 -1.45 0.02", "B 2.52 1.45 0.08", "N 3.76 0.72 0.02", "B 1.25 3.61 0.01", "N 2.50 2.89 0.02", "N 1.25 5.05 -0.01", "B 3.75 -0.72 0.01", "N -3.75 0.72 0.00", "B -2.50 -2.89 -0.01", "B -3.75 -0.72 -0.01", "N -2.50 -1.44 0.00", "B -2.50 1.44 0.01", "N -1.26 0.72 0.03", "N -2.50 2.89 0.01", "B 0.00 -2.89 0.01", "N 1.25 -3.61 0.01", "B -1.25 -0.72 0.02", "N 0.00 -1.45 0.03"], "top_of_the_path": ["Nb 0.45 1.32 -1.21", "B 0.36 2.97 -2.69", "N 1.34 0.68 0.43", "B -1.35 3.74 -0.70", "N -0.16 3.37 -1.48", "B 2.50 -2.92 0.36", "B 1.27 -0.75 0.36", "N 2.51 -1.48 0.45", "B 2.56 1.40 0.26", "N 3.80 0.69 0.35", "B 1.24 3.56 -0.35", "N 2.49 2.81 -0.16", "N 1.22 4.99 -0.08", "B 3.77 -0.75 0.42", "N -3.76 0.70 -0.21", "B -2.51 -2.92 0.05", "B -3.75 -0.74 -0.08", "N -2.51 -1.48 -0.05", "B -2.52 1.41 -0.47", "N -1.33 0.63 -0.59", "N -2.52 2.89 -0.53", "B 0.00 -2.89 0.14", "N 1.24 -3.62 0.25", "B -1.27 -0.74 -0.18", "N 0.01 -1.43 0.08"]}, "run_times": ["relaxation with r²SCAN+rVV10 in our DFT code (2 atoms): 4 s on 8 vCPUs (AMD EPYC).", "starting structures, relaxed by the learned potential PET-MAD-S 1.6 (72 atoms): 69 s on 4 vCPUs (AMD EPYC).", "r²SCAN+rVV10 relaxations in our DFT code, with searches for lower electronic states, 13 runs (72 to 73 atoms): 25 to 901 s each on 16 vCPUs (AMD EPYC, Intel Xeon).", "a search for resting places and paths, by the learned potential PET-MAD-S 1.6 (73 atoms): 1,810 s on 8 vCPUs (AMD EPYC).", "r²SCAN+rVV10 climbing elastic band in our DFT code, with a search for lower electronic states at its top, 4 runs (73 atoms): 1,134 to 2,038 s each on 16 vCPUs (AMD EPYC).", "single points in our DFT code, with searches for lower electronic states, by r²SCAN+rVV10, rev-vdW-DF2, RPBE, 4 runs (1 to 73 atoms): 69 to 192 s each on 16 vCPUs (AMD EPYC).", "HSE06+rVV10 single point in our DFT code, started from r²SCAN+rVV10's, with searches for lower electronic states, 4 runs (1 to 73 atoms): 18 to 30 s each on one H200.", "single points in our DFT code, with searches for lower electronic states, by r²SCAN+rVV10 (72 atoms): 111 s on 16 vCPUs (Intel Xeon).", "r²SCAN+rVV10 relaxation of the solid metal in our DFT code (1 atoms): 13 s on 8 vCPUs (AMD EPYC)."]}